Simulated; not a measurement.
{"formula": "Zr2FeP", "space_group": "Amm2", "property": "relaxed structure and formation energy", "method": {"name": "r²SCAN", "program": "dft", "known_error": "On magnetic metals in our tests, it missed measured formation enthalpies by 0.08 eV per atom and volumes by 2% on average. Its competing phases and elements may have used any of our builds. Put on one zero, their energies agreed within 0.13 meV per atom in nine of ten, but about one magnetic run in fifty ended in another state."}, "notes": ["A learned potential took the relaxation's first steps, and DFT finished it. No distortion of lower symmetry was looked for, except any that an order of spins or orbitals brings, so the crystal may be unstable against one.", "The hull is built from a list of measured and predicted phases of these elements, in the same method. Most of those were relaxed by a learned potential and then loosely by DFT, which in a few left the potential's cell as it was.", "In our tests the cohesive energies of 22 transition metals missed by 0.4 eV per atom on average, and a compound carries its elements' errors in proportion.", "The states at the Fermi level are averaged over about 0.1 eV.", "A label such as Zr1 counts that element's sites, in the structure's order.", "The formation energy is relative to ω-Zr (lower in r²SCAN than its usual form), ferromagnetic bcc Fe and black P (measured enthalpies usually start from red P or else from white P, which lies higher).", "r²SCAN puts the magnetic metals Cr, Fe and Co too low in energy beside many of their compounds, so one that has been made can seem unstable, most of all where that element is among its competing phases. In our tests, the formation energies of CoSb, Co₂P, Zr₂Co, HfCo₂, FeGe, FeSi and Cr₃Si lay about 0.1 to 0.2 eV per atom above measured ones, but those of Pt's alloys with Cr or Fe (CrPt₃, FePt, FePt₃ and Fe₃Pt) lay about as far below.", "r²SCAN can give a metal moments that are too large, or that the real one lacks, and can choose the wrong order."], "structure": {"cell": {"a": 3.77, "b": 3.629, "c": 9.958}, "sites": [["Zr", "2a", 0, 0, 0], ["Zr", "2b", 0.5, 0, 0.2869], ["Fe", "2a", 0, 0, 0.7223], ["P", "2b", 0.5, 0, 0.5701]], "relaxed_in": "r²SCAN", "before_relaxation": {"source": "a calculated one from the Alexandria database", "space_group": "Amm2", "cell": {"a": 3.773, "b": 3.604, "c": 9.899}, "sites": [["Zr", "2a", 0, 0, 0], ["Zr", "2b", 0.5, 0, 0.2874], ["Fe", "2a", 0, 0, 0.7172], ["P", "2b", 0.5, 0, 0.5712]]}}, "values": {"formation_energy_eV_per_atom": -0.85, "energy_above_hull_meV_per_atom": 92, "cohesive_energy_eV_per_atom": 5.71, "band_gap_eV": 0.0, "states_at_fermi_level_per_eV_per_atom": 0.6, "unenhanced_sommerfeld_coefficient_mJ_per_K2_per_mol_of_atoms": 1.41, "density_g_per_cm3": 6.56, "volume_Å3_per_atom": 17.03, "magnetic_order": "antiferromagnetic", "kind_of_order_is_decided_in_this_method": true, "net_moment_μB_per_formula_unit": 0.0, "dimensions_of_bonding": 3, "is_polar": true, "nearest_neighbours_Å": {"Fe–P": 2.42, "Zr–Fe": 2.69, "Zr–P": 2.71}, "neighbours": {"Zr1": "4 P at 2.71 Å, 3 Fe (1 at 2.77 and 2 at 2.86 Å) and 10 Zr at 3.37 to 3.77 Å", "Zr2": "4 Fe at 2.69 Å, 3 P at 2.82 Å and 8 Zr (4 at 3.37, 2 at 3.42 and 2 at 3.63 Å)", "Fe": "2 P at 2.42 Å (102° apart) and 7 Zr (4 at 2.69, 1 at 2.77 and 2 at 2.86 Å)", "P": "2 Fe at 2.42 Å (102° apart) and 7 Zr (4 at 2.71 and 3 at 2.82 Å)"}, "shortest_distances_of_other_pairs_Å": {"Fe–Fe": 3.63}, "lowest_mixture_of_other_formulas": [{"formula": "Zr3P2", "space_group": "Pnma", "share_of_atoms": 0.625, "formation_energy_eV_per_atom": -1.387, "structure_is_by_analogy": true}, {"formula": "ZrFe2", "space_group": "Fd-3m", "share_of_atoms": 0.375, "formation_energy_eV_per_atom": -0.199, "structure_is_from": "the Materials Project"}], "energy_above_that_mixture_meV_per_atom": 92}, "notes_on_the_results": {"notes": ["Through its 4 P, Zr1 shares edges with 6 Zr, and corners with 12 Zr (Zr–P–Zr 75 to 150°). Through its 3 P, Zr2 shares edges with 2 Zr, and corners with 14 Zr (Zr–P–Zr 75 to 140°). That count leaves out Fe.", "Another structure of this formula, one built by analogy with a form of Zr₂NiP, in space group P2_1/m, lies 32 meV per atom above the crystal."]}, "run_times": {"relaxation_and_ground_state": ["The learned potential PET-OMat, first guess at the structure, which DFT may not use (4 atoms): 10 s on 4 vCPUs (AMD EPYC).", "r²SCAN single point, 16 runs: from 7 s (4 atoms, 480 k-points, light settings) to 30 s (8 atoms, 270 k-points, spin-polarised, light settings) on 4 vCPUs (AMD EPYC), summing to 4.3 min.", "r²SCAN single point, 4 runs (spin-polarised): from 9 s (8 atoms, 270 k-points, light settings) to 38 s (8 atoms, 1,600 k-points) on 16 vCPUs, summing to 96 s.", "r²SCAN relaxation, 5 runs (spin-polarised): from 12 s (4 atoms, 576 k-points, 5 steps) to 33 s (4 atoms, 3,240 k-points, 5 steps) on 16 vCPUs, summing to 90 s.", "r²SCAN single point with band energies (8 atoms, 1,600 k-points, bands at 300 k-points, spin-polarised): 42 s on 16 vCPUs (AMD EPYC).", "Together these used 79 vCPU-minutes."]}}